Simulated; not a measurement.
{"formula": "Na3IrF6", "space_group": "P2_1/c", "property": "band gap", "method": {"name": "HSE06, without phonons or spin–orbit coupling, but for the values that name the coupling", "program": "dft", "known_error": "We have no test on such crystals, and in our tests on nine compounds of Pd, Pt or Ir without moments, none an oxide, fluoride or chloride, HSE06 missed the measured gap by 0.3 eV on average, either way."}, "notes": ["If this gap lies between the filled and the empty d levels of Ir, excitations within that shell can absorb light far below it.", "The change that spin–orbit coupling makes to the gap is from HSE06 made self-consistent with it."], "values": {"band_gap_eV": 4.79, "gap_type": "direct", "valence_top_at": "Γ", "conduction_bottom_at": "Γ", "least_direct_gap_eV": 4.79, "band_gap_with_spin_orbit_eV": 4.49, "least_direct_gap_with_spin_orbit_eV": 4.49}, "structure": {"cell": {"a": 5.51, "b": 5.787, "c": 9.607, "beta": 124.2}, "sites": [["Na", "2a", 0, 0, 0], ["Na", "4e", 0.2221, 0.0655, 0.7434], ["Ir", "2d", 0.5, 0, 0.5], ["F", "4e", 0.1428, 0.1814, 0.4413], ["F", "4e", 0.249, 0.7126, 0.4235], ["F", "4e", 0.3971, 0.0652, 0.2663]], "relaxed_in": "r²SCAN", "starting_structure": "a guess, made by putting other elements into another crystal's structure, and relaxing or resizing it with learned potentials"}, "ground_state": {"method": "r²SCAN", "program": "dft", "energy_above_hull_meV_per_atom": 4, "band_gap_eV": 3.11, "band_gap_with_spin_orbit_eV": 2.82, "magnetic_order": "none"}, "run_times": {"this_property": ["HSE06 single point with band energies, 2 runs (20 atoms): 9 s (18 k-points, bands at 1 k-point) and 15 s (24 k-points, bands at 4 k-points) on 16 vCPUs (AMD EPYC).", "HSE06+SOC single point with band energies (20 atoms, 18 k-points, bands at 1 k-point): 84 s on 32 vCPUs (Intel Xeon).", "Together these used 51 vCPU-minutes."]}}